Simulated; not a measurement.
{"formula": "CuMg2GaSe4", "space_group": "I-42m", "property": "point defect", "of": {"defect": "Zn on Cu's site"}, "method": {"name": "HSE06 supercell at one k-point, with the atoms held where r²SCAN left them after a search in PBEsol, and corrected for its size", "program": "VASP 6.6.1, with our DFT code for the band gap and the permittivities, and pydefect 0.10.1 for the correction"}, "notes": ["Charges from +1 to −1 were calculated, in a supercell of 48 atoms whose images lie 10.8 Å apart. There, at one mean-value k-point, away from Γ, VASP relaxed eleven defect structures with PBEsol, and then, with r²SCAN, the best at each charge that the defect held. A relaxation stops, often at its first step in the second functional, once it is predicted to gain under 4 meV more in the first or 8 meV in the second, and that gain is counted. One that runs out of steps may have up to 50 meV left. The size correction (after Kumagai and Oba) uses a static permittivity of 8.4 to 8.6 by axis.", "Only the nearest neighbours are listed, so longer bonds may be left out.", "A shallow level's depth isn't the hybrid's own, since the model takes its mass and permittivity from the study in r²SCAN.", "The remaining notes are on the crystal's structure and ground state.", "r²SCAN puts Cu's and Ag's filled d levels too high, so such a compound's gap is typically 0.6 to 1.1 eV too narrow, and can close."], "values": {"host_band_gap_eV": 2.21, "stable_charges": [1, 0], "further_charges_may_be_stable": true, "transition_levels": [{"charges": "+1/0", "above_valence_band_eV": 2.18, "below_conduction_band_eV": 0.03, "kind": "shallow donor"}]}, "structure": {"cell": {"a": 5.779, "c": 11.509}, "sites": [["Cu", "2a", 0, 0, 0], ["Mg", "4d", 0, 0.5, 0.25], ["Ga", "2b", 0, 0, 0.5], ["Se", "8i", 0.2481, 0.2481, 0.3837]], "relaxed_in": "r²SCAN", "starting_structure": "a calculated one, made by putting other elements into a structure from the Materials Project or the Crystallography Open Database and relaxing it with the learned potential PET-OMat"}, "ground_state": {"method": "r²SCAN", "program": "our DFT code", "energy_above_hull_meV_per_atom": 30, "magnetic_order": "none"}, "notes_on_the_results": {"notes": ["VASP then ran HSE06 on four of the defect's structures and on the perfect cell, with the atoms held. Those are the states that were stable in r²SCAN or might become so, and the hybrid hasn't tested any other charge. The valence-band top is the perfect cell's highest level, moved by r²SCAN's step from its k-point to the true top, and the gap of 2.2 eV is HSE06's by our DFT code.", "As the Fermi level rises through the gap, the defect's charge goes from +1 to 0. (+1/0) is shallow: no deeper state of its electron was found, and a hydrogen-like model with a calculated band mass of 0.18 free-electron masses binds it by roughly 0.034 eV. No negative state was found to be stable in the gap (but no starting structure put a second electron into the first one's distortion).", "Counting from the valence-band top, the study from r²SCAN's energies, in the same gap, has (+1/0) at 2.15 eV. That study's energy at a charge of 0 isn't plain r²SCAN's, whose self-interaction tends to spread a carrier. The trapped electron's energy is taken from its orbital, as calculated in the same structure without that carrier. Not all of that study's levels are settled.", "At a charge of +1, it has 4 Se at 2.50 Å, where Cu had 4 Se at 2.46 Å.", "At a charge of −1 the extra electrons spread widely from each of the search's usual starting structures that settled in PBEsol, whose conduction band lies too low. So four distorted starting structures were relaxed again at a k-point where that band lies 0.31 eV higher. The lowest structure that kept those electrons localised was relaxed in r²SCAN at the usual k-point, and kept them there too."], "on_the_method": {"known_error": "Twenty donors' levels were 0.13 eV from measured ones on average, but the eight deeper than 0.1 eV were 0.3 off and the worst 1.2."}}, "run_times": {"this_property": ["Our DFT code, r²SCAN single point (8 atoms, 75 k-points): 12 s on 4 vCPUs (Intel Xeon Platinum 8488C).", "Our DFT code, HSE06 single point with band energies (8 atoms, 75 k-points, bands at 2 k-points): 62 s on 16 vCPUs (AMD EPYC).", "Our DFT code, r²SCAN single point with band energies (8 atoms, 5×5×5 k-mesh, bands at 4 k-points): 7 s on 4 vCPUs (Intel Xeon 6975P-C).", "Our DFT code, r²SCAN DFPT Γ-point phonons, permittivity and Born charges with their ground state (8 atoms, 147 k-points, further k-points of its own for the field's response): 2.2 min on 4 vCPUs (Intel Xeon 6975P-C).", "pydefect, finite-size charge corrections, 19 runs: 1 to 3 s each on 4 vCPUs, summing to 37 s.", "Its runs, timed or not, include those on the perfect crystal, and the semilocal search for the defect's structures."]}}